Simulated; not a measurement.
{"formula": "CrCoIr6", "space_group": "P4/mmm", "property": "magnetic moments under pressure", "method": {"name": "r²SCAN, from cells of slightly less and more volume with the shape and atoms relaxed, at 0 K", "program": "dft", "known_error": "In our tests of r²SCAN on three strongly magnetic metals, the net moment's fall with pressure was within 12% of the measured one in two of them, but three times too small in YFe₂, and in 29 crystals whose d ln m/d ln V was 1 or more, another meta-GGA found no magnetic order in half, and typically differed by a factor of two in the rest."}, "notes": ["The values leave out spin–orbit coupling.", "The remaining notes are on the crystal's structure and ground state.", "r²SCAN puts the magnetic metals Cr, Fe and Co too low in energy beside many of their compounds, so one that has been made can seem unstable, most of all where that element is among its competing phases.", "r²SCAN can give a metal moments that are too large, or that the real one lacks, and can choose the wrong order."], "structure": {"cell": {"a": 5.374, "c": 3.79}, "sites": [["Cr", "1a", 0, 0, 0], ["Co", "1c", 0.5, 0.5, 0], ["Ir", "2f", 0, 0.5, 0], ["Ir", "4k", 0.2509, 0.2509, 0.5]], "relaxed_in": "r²SCAN", "starting_structure": "a calculated one from the Alexandria database"}, "values": {"log_moment_slope_with_log_volume": 1.94, "hydrostatic_bulk_modulus_GPa": 310}, "ground_state": {"method": "r²SCAN", "program": "dft", "energy_above_hull_meV_per_atom": 33, "magnetic_order": "ferrimagnetic"}, "notes_on_the_results": {"notes": ["With 2% less and more volume (steps of 0.02 in ln V), and the shape and atoms relaxed, in the same magnetic order, the pressure changes by +6.50 and −5.88 GPa, which is a bulk modulus of 310 GPa. Each 1% of volume changes a by 0.34% and c by 0.33%.", "The integral of the spin density's size, which is 0.86 μB per atom, changes by −3.94% when squeezed and by +3.81% when stretched, so d ln m/d ln V is 1.94. The net moment changes by −0.046 and +0.043 μB per formula unit."]}, "run_times": {"this_property": ["r²SCAN relaxation in a fixed cell, 5 runs (8 atoms, 784 k-points, spin-polarised): from 13 s to 17 s (both of those: 1 step) on 16 vCPUs (AMD EPYC), summing to 75 s."]}}